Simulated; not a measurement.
{"molecule": "Pd(OH)(Me-amd)", "what": "The cross section and rate for the ionisation of (N,N'-dimethylacetamidinato)(hydroxo)palladium by electrons, with its polarisability, in the gas", "formula": "C4H10N2OPd", "ligands": {"OH": "hydroxo", "Me-amd": "N,N'-dimethylacetamidinato"}, "about": "Each species is calculated as one molecule in vacuum, in its lowest form found. Molecules are chosen to fill series, and some have never been made.", "series": ["The ions of M(OH)(Me-amd), in the gas", "The ions of Pd(OH)X, in the gas"], "method": {"structure": "The lowest form found of the neutral, a singlet, from starts that the learned potential OrbMol-v2 proposed. It was relaxed in ωB97X-D3(BJ), in PySCF.", "cross_section": "The binary-encounter-Bethe (BEB) model of Kim and Rudd (Phys. Rev. A 50, 3954), a formula with no fitted constant, on the binding and kinetic energies of Hartree–Fock orbitals from PySCF 2.15.1. Those are in def2-TZVP. The level with the largest share (96%) of the orbital that ωB97X-D3(BJ)'s ion lacks is moved to ωB97M-V's vertical ionisation energy, as is any that lies above that, and the others keep Hartree–Fock's energies, which are often too deep. The rates depend strongly on those levels, so they're rougher than the peak. It's the total over all the ions that a collision gives, but leaves out excitation followed by autoionisation. Orbitals of like energies are listed together. Atoms beyond Ne have that basis uncontracted, and SBKJC core potentials, after Huo and Kim (Chem. Phys. Lett. 319, 576). Ionisation from those cores is left out.", "on_G₀W₀'s_levels": "The same sum, on ωB97X-D3(BJ)'s orbitals in that basis, with their binding energies from PySCF's G₀W₀ (density-fitted, by analytic continuation), and with no level moved. Each estimates a band of the photoelectron spectrum, without spin–orbit coupling, though beyond about 20 eV a real band often breaks up into satellites. Levels that DFT puts deeper than 40 eV only keep DFT's energies, and are marked so. A level's make-up is Löwdin's, in the free atoms' orbitals.", "dipole_and_polarisability": "ωB97M-V without its VV10 term, in PySCF, with all electrons in x2c-TZVPPall and diffuse functions. The polarisability is the electronic part alone, from the dipole in small static fields."}, "checks_against_measurements": ["On 1 measured peak cross section of a transition metal's compound, BEB on Hartree–Fock's levels is off by 0.30 Å² (2.0%), but that is too few to judge. BEB on G₀W₀'s levels is off by 9.7%.", "The rates, and the cross sections away from the peak, aren't checked.", "On 23 measured first photoelectron bands of transition metals' compounds (mostly closed shells), G₀W₀ is off by a mean of 0.25 eV (2.6%) and at most 0.7 eV, which passes the limit of 5% that was set beforehand. Their deeper levels aren't checked.", "On 16 measured polarisabilities (of hydrides, halides, three metallocenes and OsO4), ωB97M-V is off by a mean of 0.31 Å³ (3.6%), which passes the limit of 6% that was set beforehand, as do its trends. It had no case like this one, so this counts as unchecked."], "doubts": ["Some of these results are doubtful; see the notes after them."], "vertical_ionisation_energy_eV": {"ωB97M-V": 7.99, "PBE0-D3(BJ)": 7.82, "r²SCAN-D4": 7.6, "B2GP-PLYP-D3(BJ)": 8.17}, "Hartree–Fock_orbitals_[binding_eV,kinetic_eV,electrons]": [[9.0, 50.0, 2, "moved to the ionisation energy"], [10.3, 65.4, 2], [11.0, 62.4, 4], [11.9, 59.6, 2], [12.8, 70.9, 2], [13.3, 53.3, 2], [13.5, 67.9, 2], [13.9, 59.6, 2], [14.6, 67.8, 2], [15.0, 40.8, 2], [15.3, 31.8, 2], [15.7, 28.5, 2], [15.8, 32.0, 2], [16.2, 36.6, 2], [16.2, 43.9, 2], [17.5, 28.7, 2], [18.3, 33.7, 2], [18.3, 39.3, 2], [19.7, 42.1, 2], [24.1, 41.9, 2], [26.4, 38.0, 2], [27.7, 38.6, 2], [31.6, 50.5, 2], [33.1, 72.9, 2], [35.0, 49.6, 2], [69.9, 70.7, 6], [109.4, 44.9, 2], [306.8, 435.9, 8], [423.2, 601.9, 4], [557.1, 794.5, 2]], "BEB_cross_section_Å²": {"8 eV": 0.0015, "10 eV": 0.34, "12 eV": 0.935, "15 eV": 2.46, "20 eV": 6.37, "30 eV": 12.7, "50 eV": 18.5, "70 eV": 20.2, "100 eV": 20.2, "200 eV": 16.8, "500 eV": 10.2, "1000 eV": 6.28}, "its_peak": {"eV": 84, "Å²": 20.4}, "BEB_rate_coefficient_for_Maxwellian_electrons_m³_per_s": {"kT = 2 eV": {"value": 5.5e-16, "with_the_methods'_highest_and_lowest_ionisation_energies": [5.2e-16, 6.6e-16]}, "kT = 3 eV": {"value": 3.9e-15, "with_the_methods'_highest_and_lowest_ionisation_energies": [3.7e-15, 4.3e-15]}, "kT = 5 eV": {"value": 2.4e-14, "with_the_methods'_highest_and_lowest_ionisation_energies": [2.4e-14, 2.5e-14]}, "kT = 10 eV": {"value": 1.3e-13, "with_the_methods'_highest_and_lowest_ionisation_energies": [1.3e-13, 1.3e-13]}}, "on_G₀W₀'s_levels": {"G₀W₀_levels_[binding_eV,kinetic_eV,electrons,make-up]": [[8.1, 57.9, 2, "64% N 2p"], [8.4, 71.5, 2, "49% O 2p, 39% Pd 4d"], [9.0, 72.6, 4, "53% Pd 4d, 22% O 2p"], [10.0, 68.7, 2, "53% Pd 4d"], [10.4, 65.1, 2, "47% Pd 4d, 25% N 2p"], [11.1, 65.8, 2, "56% Pd 4d, 23% O 2p"], [11.5, 57.6, 2, "27% Pd 4d, 22% O 2p"], [12.3, 48.1, 2, "25% Pd 4d, 25% C 2p"], [12.6, 46.8, 2, "26% C 2p, 24% Pd 4d"], [14.0, 40.9, 2, "46% C 2p, 23% N 2p"], [14.4, 33.6, 2, "53% C 2p, 31% H 1s"], [14.7, 35.8, 2, "45% C 2p, 26% H 1s"], [14.7, 47.1, 2, "39% O 2p, 23% C 2p"], [14.8, 29.3, 2, "55% C 2p, 33% H 1s"], [15.1, 29.8, 2, "51% C 2p, 28% H 1s"], [16.0, 28.1, 2, "53% C 2p, 23% N 2p"], [16.7, 36.1, 4, "46% C 2p, 26% N 2p"], [17.7, 42.9, 2, "36% C 2p"], [21.5, 43.6, 2, "32% C 2s, 29% H 1s"], [23.4, 39.0, 2, "39% C 2s, 25% H 1s"], [24.2, 39.9, 2, "50% C 2s, 25% H 1s"], [26.9, 51.4, 2, "44% N 2s, 24% C 2p"], [28.0, 73.8, 2, "76% O 2s"], [29.7, 50.4, 2, "41% N 2s, 32% C 2s"], [60.6, 71.0, 6, "99% Pd 4p", "DFT's"], [95.9, 45.5, 2, "99% Pd 4s", "DFT's"], [280.8, 435.5, 8, "99% C 1s", "DFT's"], [392.4, 601.4, 4, "100% N 1s", "DFT's"], [521.2, 793.9, 2, "100% O 1s", "DFT's"]], "BEB_cross_section_Å²": {"10 eV": 0.64, "12 eV": 1.92, "15 eV": 4.39, "20 eV": 9.51, "30 eV": 16.8, "50 eV": 23.1, "70 eV": 24.7, "100 eV": 24.3, "200 eV": 19.8, "500 eV": 11.9, "1000 eV": 7.3}, "its_peak": {"eV": 78, "Å²": 24.8}, "BEB_rate_coefficient_for_Maxwellian_electrons_m³_per_s": {"kT = 2 eV": 9.9e-16, "kT = 3 eV": 6.5e-15, "kT = 5 eV": 3.7e-14, "kT = 10 eV": 1.8e-13}, "agreement": "Its first level, at 8.14 eV, is 2% above ωB97M-V's vertical ionisation energy without its spin–orbit shift. Its peak is 21% above that on Hartree–Fock's levels, and its rate at kT = 3 eV is 68% above theirs."}, "in_ωB97M-V": {"dipole_moment_D": 4.93, "mean_polarisability_Å³": 15.9}, "atoms_in_ωB97X-D3(BJ)_Å": "Pd 0.000 0.000 0.000; O 0.547 -0.826 -1.646; H 1.059 -0.221 -2.195; C -2.513 1.116 -1.354; N -1.513 1.231 -0.315; C -1.812 1.301 0.992; C -3.154 1.724 1.514; N -0.775 0.892 1.688; C -0.798 0.618 3.105; H -3.182 1.993 -1.343; H -2.007 1.087 -2.328; H -3.126 0.201 -1.262; H -3.568 2.532 0.895; H -3.091 2.068 2.554; H -3.853 0.873 1.472; H -1.422 1.339 3.658; H 0.223 0.683 3.507; H -1.179 -0.398 3.317", "notes_on_the_results": {"doubts": ["In the reference determinant of B2GP-PLYP-D3(BJ), Pd(OH)(Me-amd)⁺ at the neutral's structure is a mixture of spins (⟨S²⟩ is 0.91, against 0.75 for a pure doublet), which makes B2GP-PLYP-D3(BJ) less sure."]}, "run_times": ["ωB97X-D3(BJ) relaxations of a neutral species, with its vibrations, and its single points in four functionals and with spin–orbit coupling, and its ions at that structure, its Hartree–Fock orbitals and its dipole in small fields, in PySCF (18 atoms): 1,621 s on 8 vCPUs (Intel Xeon).", "ωB97X-D3(BJ) single points of a neutral and its cation, with the neutral's Hartree–Fock orbitals and G0W0 levels, in PySCF (18 atoms): 200 s on 8 vCPUs (AMD EPYC)."]}